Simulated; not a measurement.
{"formula": "Cs2TiI2Cl4", "space_group": "I4/mmm", "property": "Bader charges", "method": {"name": "r²SCAN+rVV10, with Bader's analysis of the density", "program": "our DFT code", "known_error": "In our tests on over 100 crystals, our DFT code's and VASP's mean charges of an element differed by 0.01 e in the median, and by about 0.3 e at most, in perchlorates, where our DFT code's match a calculation with all the electrons."}, "notes": ["A Bader charge is not an oxidation state: in a salt it's usually smaller, and in an alloy it also counts how the atoms share the space.", "Our own script averages the atoms' charges, and gives any maximum of the density on a bond between two like atoms of a non-metal or metalloid to those atoms.", "The values leave out spin–orbit coupling.", "The remaining notes are on the crystal's structure and ground state.", "The gap of a halide in r²SCAN+rVV10 is typically 25 to 35% too narrow, by our tests.", "With spin–orbit coupling a gap in r²SCAN+rVV10 is usually too narrow, so it needn't be nearer the real one than the gap without."], "structure": {"cell": {"a": 7.766, "c": 9.948}, "sites": [["Cs", "4d", 0, 0.5, 0.25], ["Ti", "2a", 0, 0, 0], ["I", "4e", 0, 0, 0.2794], ["Cl", "8h", 0.2132, 0.2132, 0]], "relaxed_in": "r²SCAN+rVV10", "starting_structure": "a calculated one, made by putting other elements into a structure from the Materials Project or the Crystallography Open Database and relaxing it with the learned potential PET-OMat"}, "values": {"mean_charges_e": {"Cs": 0.86, "Ti": 2.0, "I": -0.53, "Cl": -0.67}, "mean_basin_volumes_Å3": {"Cs": 37.5, "Ti": 8.9, "I": 45.5, "Cl": 31.3}}, "ground_state": {"method": "r²SCAN+rVV10", "program": "our DFT code", "energy_above_hull_meV_per_atom": 12, "magnetic_order": "none"}, "notes_on_the_results": {"notes": ["The remaining notes are on the crystal's structure and ground state.", "The crystal's relaxation began in space group Fmmm with 9 atoms in the primitive cell, and ended within 0.03 Å of the higher symmetry of space group I4/mmm."]}, "run_times": {"this_property": ["Our DFT code, r²SCAN+rVV10 single point with Bader charges (9 atoms, 5×5×5 k-mesh): 37 s on 4 vCPUs (Intel Xeon)."]}}